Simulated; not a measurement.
{"formula": "C34H38N4O2", "space_group": "P-1", "property": "effective masses", "method": {"name": "r²SCAN+rVV10 without spin–orbit coupling or phonons, as the bare bands' conductivity masses, averaged over each edge's carriers at 300 K", "program": "The DFT code and BoltzTraP2 26.3.1"}, "notes": ["A carrier's mass is the harmonic mean over directions.", "The distance to the next band is the least at one k-point, among the states within 0.1 eV of the edge.", "Values are capped at 50 mₑ. A heavier mass is only rough, and the interpolation's noise can make it far too light.", "Coordinates of k are in the reciprocal axes of the conventional cell."], "caution": "The crystal's structure or ground state is in some doubt; see the notes after the results.", "structure": {"cell": {"a": 4.76, "b": 9.306, "c": 15.449, "alpha": 98.88, "beta": 92.38, "gamma": 98.53}, "sites": [["C", "2i", 0.0195, 0.3508, 0.4927], ["C", "2i", 0.0408, 0.5238, 0.2018], ["C", "2i", -0.0074, 0.8159, 0.2536], ["C", "2i", 0.1757, 0.263, 0.8211], ["C", "2i", 0.1401, 0.4112, 0.8464], ["C", "2i", 0.179, 0.6019, 0.5596], ["C", "2i", 0.1477, 0.8957, 0.5742], ["C", "2i", 0.2232, 0.9317, 0.871], ["C", "2i", 0.2066, 0.4527, 0.5549], ["C", "2i", 0.205, 0.6012, 0.2767], ["C", "2i", 0.1748, 0.7497, 0.3005], ["C", "2i", 0.4189, 0.051, 0.8359], ["C", "2i", 0.3165, 0.2776, 1.0254], ["C", "2i", 0.3684, 0.3737, 0.2987], ["C", "2i", 0.4073, 0.3989, 0.6085], ["C", "2i", 0.3978, 0.5288, 0.3255], ["C", "2i", 0.5082, 0.2764, 0.9488], ["H", "2i", -0.001, 0.0694, 0.1497], ["H", "2i", 0.0565, 0.4088, 0.1804], ["H", "2i", -0.0137, 0.9318, 0.2737], ["H", "2i", 0.1212, 0.871, 0.6406], ["H", "2i", 0.0946, 0.0043, 0.5701], ["H", "2i", 0.1393, 0.3369, 1.0154], ["H", "2i", 0.2783, 0.824, 0.8455], ["H", "2i", 0.2287, 0.1657, 0.0331], ["H", "2i", 0.407, 1.03, 0.7643], ["H", "2i", 0.2569, 0.4766, 0.9042], ["H", "2i", 0.2453, 0.9478, 0.9427], ["H", "2i", 0.3189, 0.6822, 0.6056], ["H", "2i", 0.2954, 0.8164, 0.3576], ["H", "2i", 0.3121, 0.7794, 0.0384], ["H", "2i", 0.3985, 0.2807, 0.5948], ["H", "2i", 0.369, 0.892, 0.5581], ["H", "2i", 0.3993, 0.6114, 0.0586], ["H", "2i", 0.4344, 0.3303, 0.0871], ["H", "2i", 0.3599, 0.9523, 0.144], ["O", "2i", 0.0441, 0.2058, 0.4875], ["N", "2i", 0.3658, 0.2, 0.8658], ["N", "2i", 0.3361, 0.2474, 0.2748]], "relaxed_in": "r²SCAN+rVV10", "starting_structure": "a measured one from the Crystallography Open Database"}, "values": {"electron_mass_mₑ": 7.0, "electron_masses_by_direction_mₑ": {"at 6° from a": 2.7, "at 5° from c": 20, "at 3° from the normal to the ac plane": "over 50"}, "electron_density_of_states_mass_mₑ": 6.6, "effective_density_of_conduction_states_at_300_K_per_cm3": 4.2e+20, "conduction_bottom_at": "zone-boundary point k = (0.5, −0.5, 0.5)", "distance_to_the_next_conduction_band_eV": 1.04, "hole_mass_mₑ": 6.1, "hole_masses_by_direction_mₑ": {"at 17° from [101]": 2.3, "at 30° from a": 24, "at 11° from the normal to the ac plane": "over 50"}, "hole_density_of_states_mass_mₑ": 9.1, "effective_density_of_valence_states_at_300_K_per_cm3": 6.9e+20, "valence_top_at": "near k = (0.21, −0.03, 0.17)", "distance_to_the_next_valence_band_eV": 0.28}, "ground_state": {"method": "r²SCAN+rVV10", "program": "dft", "energy_above_hull_meV_per_atom": 186, "magnetic_order": "none"}, "notes_on_the_results": {"notes": ["Electrons, whose edge lies at the zone-boundary point k = (0.5, −0.5, 0.5): 2.72 mₑ at 6° from a, 19.8 at 5° from c and 100 at 3° from the normal to the ac plane, with a harmonic mean of 7.00. Their density-of-states mass, with all bands and valleys, is 6.59 mₑ. At the edge's own wavevector, the next band lies 1.12 eV higher. Among the states within 0.1 eV of the edge, that vertical distance falls to about 1.04 eV.", "Holes, whose edge lies at a point near k = (0.21, −0.03, 0.17): 2.31 mₑ at 17° from [101], 23.5 at 30° from a and 54 at 11° from the normal to the ac plane, with a harmonic mean of 6.06. Their density-of-states mass, with all bands and valleys, is 9.15 mₑ. At the edge's own wavevector, the next band lies 0.59 eV lower. Among the states within 0.1 eV of the edge, that vertical distance falls to about 0.28 eV.", "The remaining notes are on the crystal's structure and ground state.", "The crystal's relaxation moved far from the starting structure.", "Its volume ends 7% smaller and its cell's c ends 8% shorter than in the measured structure from which it began. The calculation leaves out thermal and zero-point expansion.", "In our tests on crystals of molecules, so narrow a gap in r²SCAN+rVV10 was typically 25 to 40% narrower than HSE06's, which may itself be too narrow."], "on_the_method": {"known_error": "We have no test on crystals of molecules or on bands as narrow as its electrons' and holes', whose masses depend strongly on the functional, and whose real carriers often hop as small polarons."}}, "run_times": {"this_property": ["r²SCAN+rVV10 single point with band energies, 6 runs (78 atoms, 16 k-points): from 20 s (bands at 1 k-point) to 1.9 min (bands at 320 k-points) on 16 vCPUs (Intel Xeon), summing to 6.8 min.", "BoltzTraP2, band interpolation and Boltzmann transport (78 atoms, 3 bands, 572 irreducible k-points): 4 s on 4 vCPUs (Intel Xeon).", "Together these used 1.8 vCPU-hours."]}}